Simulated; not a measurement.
{"formula": "LaRuIrSi2", "space_group": "I-4m2", "property": "Bader charges", "method": {"name": "r²SCAN, with Bader's analysis of the density", "program": "our DFT code", "known_error": "In our tests on over 100 crystals, our DFT code's and VASP's mean charges of an element differed by 0.01 e in the median, and by about 0.3 e at most, in perchlorates, where our DFT code's match a calculation with all the electrons."}, "notes": ["A Bader charge is not an oxidation state: in a salt it's usually smaller, and in an alloy it also counts how the atoms share the space.", "Our own script averages the atoms' charges, and gives any maximum of the density on a bond between two like atoms of a non-metal or metalloid to those atoms.", "Electrons between the atoms, as in an electride, count as an atom's unless the density has a maximum there.", "The values leave out spin–orbit coupling."], "structure": {"cell": {"a": 4.182, "c": 10.151}, "sites": [["La", "2a", 0, 0, 0], ["Ru", "2c", 0, 0.5, 0.25], ["Ir", "2d", 0, 0.5, 0.75], ["Si", "4e", 0, 0, 0.3648]], "relaxed_in": "r²SCAN", "starting_structure": "a calculated one from the Open Quantum Materials Database"}, "values": {"mean_charges_e": {"La": 1.6, "Ru": -0.86, "Ir": -1.69, "Si": 0.47}, "mean_basin_volumes_Å3": {"La": 20.1, "Ru": 18.8, "Ir": 22.4, "Si": 13.8}}, "ground_state": {"method": "r²SCAN", "program": "our DFT code", "energy_above_hull_meV_per_atom": 0, "magnetic_order": "none"}, "run_times": {"this_property": ["Our DFT code, r²SCAN single point with Bader charges (5 atoms, 972 k-points): 28 s on 4 vCPUs (AMD EPYC)."]}}